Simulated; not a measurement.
{"formula": "Ba2MgFe2B2P4O18", "space_group": "P-1", "property": "effective masses", "method": {"name": "r²SCAN+U without spin–orbit coupling or phonons, as the bare bands' conductivity masses, averaged over each edge's carriers at 300 K", "program": "The DFT code and BoltzTraP2 26.3.1"}, "notes": ["A carrier's mass is the harmonic mean over directions.", "The distance to the next band is the least at one k-point, among the states within 0.1 eV of the edge.", "The moments are held in their order, which a real crystal may have lost at 300 K. Another order, even of nearly the same energy, can halve or double a heavy mass.", "Values are capped at 50 mₑ. A heavier mass is only rough, and the interpolation's noise can make it far too light.", "These masses can depend strongly on the U, and with the same U two codes differed by a quarter in one of our tests. Real carriers in such a crystal may hop as small polarons, which are left out.", "Coordinates of k are in the reciprocal axes of the conventional cell.", "The remaining notes are on the crystal's structure and ground state.", "In our tests on oxides, the gap in r²SCAN with a U missed measured ones by 0.5 eV on average, and was about as often too wide as too narrow.", "r²SCAN+U can choose the wrong magnetic order, or give one to a crystal that really has none."], "caution": "Some of these results are doubtful; see the notes after them.", "structure": {"cell": {"a": 5.358, "b": 8.111, "c": 8.244, "alpha": 89.76, "beta": 87.91, "gamma": 80.5}, "sites": [["Ba", "2i", 0.2207, 0.6193, 0.3123], ["Mg", "1a", 0, 0, 0], ["Fe", "2i", 0.2411, 0.698, 0.7901], ["B", "2i", 0.3886, 0.041, 0.7421], ["P", "2i", 0.2786, 0.3108, 0.9415], ["P", "2i", 0.2973, 0.2029, 0.4365], ["O", "2i", 0.0276, 0.2448, 0.978], ["O", "2i", 0.0516, 0.3104, 0.3874], ["O", "2i", 0.2295, 0.4483, 0.8112], ["O", "2i", 0.2345, 0.9396, 0.8175], ["O", "2i", 0.2407, 0.1448, 0.6125], ["O", "2i", 0.3642, 0.044, 0.3287], ["O", "2i", 0.3939, 0.3671, 0.0909], ["O", "2i", 0.4727, 0.1648, 0.8579], ["O", "2i", 0.4872, 0.6947, 0.5679]], "relaxed_in": "r²SCAN+U (U = 2.5 eV on Fe)", "starting_structure": "a calculated one from the Alexandria database"}, "values": {"electron_mass_mₑ": "over 50", "electron_masses_by_direction_mₑ": {"along b": 27, "at 5° from the normal to the bc plane": "over 50", "at 5° from c": "over 50"}, "electron_density_of_states_mass_mₑ": 23, "effective_density_of_conduction_states_at_300_K_per_cm3": 2.8e+21, "conduction_bottom_at": "zone-boundary point k = (0.5, 0.5, 0)", "distance_to_the_next_conduction_band_of_its_spin_eV": 0.08, "hole_mass_mₑ": 49, "hole_masses_by_direction_mₑ": {"along a": 17, "normal to the ab plane": "over 50", "normal to the ac plane": "over 50"}, "hole_density_of_states_mass_mₑ": 19, "effective_density_of_valence_states_at_300_K_per_cm3": 2.1e+21, "valence_top_at": "zone-boundary point k = (0.5, 0.5, 0)", "distance_to_the_next_valence_band_of_its_spin_eV": 1.27}, "ground_state": {"method": "r²SCAN+U", "program": "dft", "energy_above_hull_meV_per_atom": 22, "magnetic_order": "antiferromagnetic"}, "notes_on_the_results": {"notes": ["Electrons, whose edge lies at the zone-boundary point k = (0.5, 0.5, 0): 26.6 mₑ along b, 560 at 5° from the normal to the bc plane and 1600 at 5° from c, with a harmonic mean of 75. Their density-of-states mass, with all bands and valleys, is 23.5 mₑ. At the edge's own wavevector, the next band of its spin lies 0.17 eV higher. Among the states within 0.1 eV of the edge, that vertical distance falls to about 0.08 eV.", "Holes, whose edge lies at the zone-boundary point k = (0.5, 0.5, 0): 16.6 mₑ along a, 1000 normal to the ab plane and 16000 normal to the ac plane, with a harmonic mean of 48.9. Their density-of-states mass, with all bands and valleys, is 19.1 mₑ. At the edge's own wavevector, the next band of its spin lies 1.31 eV lower. Among the states within 0.1 eV of the edge, that vertical distance falls to about 1.27 eV.", "The remaining notes are on the crystal's structure and ground state.", "Another structure of this formula, one from the Materials Project in space group P1, lies 12 meV per atom below the crystal."], "on_the_method": {"known_error": "We have no test on magnets or on bands as narrow as its electrons' and holes', whose masses depend strongly on the functional and the U, and whose real carriers often hop as small polarons."}}, "run_times": {"this_property": ["r²SCAN+U single point with band energies, 5 runs (29 atoms, 112 k-points, spin-polarised): from 54 s (bands at 1 k-point) to 3.7 min (bands at 320 k-points) on 16 vCPUs (AMD EPYC), summing to 11 min.", "BoltzTraP2, band interpolation and Boltzmann transport (29 atoms, 8 bands, 136 irreducible k-points): 3 s on 4 vCPUs (AMD EPYC).", "Together these used 3.0 vCPU-hours."]}}